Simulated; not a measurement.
{"formula": "BaSn(BO3)2", "space_group": "R-3", "property": "Seebeck coefficient against doping and temperature", "of": {"carriers": "holes"}, "method": {"name": "Boltzmann equation at a constant relaxation time, on r²SCAN's bands with spin–orbit coupling", "program": "The DFT code and BoltzTraP2 26.3.1", "known_error": "In our only tests with gaps over 1 eV in r²SCAN, on three oxides and TiCoSb, whose gaps reach 2.2 eV, it fell short of all 14 measured coefficients, typically by a third."}, "notes": ["BoltzTraP2 interpolated the bands from 148 k-points that symmetry leaves distinct, and misses further points near the edges by about 1 meV.", "Each mass is that of one parabolic band with as many holes and the same conductivity or Seebeck coefficient.", "The values without an axis are for grains of all orientations side by side.", "While one sign of carrier conducts, the coefficient depends on how the relaxation time changes with energy, and not on its length. The second set of values has scattering in proportion to the density of states, which in doped crystals missed measurements by more, nearly always falling short, and sometimes had the wrong sign.", "Doping only moves the Fermi level in the static crystal's bands, which is crude at 10²¹ per cm³. Phonon drag and polarons are left out, and whether the crystal can be so doped or so heated isn't calculated.", "The remaining notes are on the crystal's structure and ground state.", "The gap in r²SCAN is typically 20 to 30% too narrow, by our tests."], "caution": "Some of these results are doubtful; see the notes after them.", "values": {"net_doping_per_cm3": [1e+18, 1e+19, 1e+20, 1e+21], "seebeck_coefficient_microvolt_per_K": {"300 K": [798, 600, 402, 206], "600 K": [843, 645, 446, 247], "900 K": [868, 670, 472, 272]}, "seebeck_coefficient_with_scattering_by_density_of_states_microvolt_per_K": {"300 K": [751, 552, 356, 173], "600 K": [844, 646, 448, 253], "900 K": [892, 694, 496, 299]}, "seebeck_coefficient_by_axis_microvolt_per_K": {"a": {"300 K": [795, 597, 399, 203], "600 K": [844, 646, 447, 248], "900 K": [871, 672, 474, 275]}, "c": {"300 K": [810, 612, 413, 214], "600 K": [842, 643, 445, 244], "900 K": [860, 661, 463, 262]}}, "conductivity_over_relaxation_time_1e18_per_ohm_m_s": {"300 K": [0.0051, 0.051, 0.51, 4.7], "600 K": [0.0033, 0.033, 0.33, 3.1], "900 K": [0.0025, 0.025, 0.25, 2.4]}, "conductivity_over_relaxation_time_by_axis_1e18_per_ohm_m_s": {"a": {"300 K": [0.0061, 0.061, 0.6, 5.6], "600 K": [0.0039, 0.039, 0.39, 3.7], "900 K": [0.003, 0.03, 0.3, 2.9]}, "c": {"300 K": [0.0031, 0.031, 0.31, 3.0], "600 K": [0.0021, 0.021, 0.21, 2.0], "900 K": [0.0015, 0.015, 0.15, 1.5]}}, "fermi_level_below_the_valence_band_top_eV": {"300 K": [-0.18, -0.12, -0.06, 0.0], "600 K": [-0.42, -0.3, -0.18, -0.06], "900 K": [-0.67, -0.49, -0.31, -0.13]}, "conductivity_mass_in_electron_masses": {"300 K": [5.5, 5.5, 5.6, 6.0], "600 K": [8.5, 8.5, 8.5, 9.0], "900 K": [11, 11, 11, 12]}, "seebeck_mass_in_electron_masses": {"300 K": [11, 11, 11, 10], "600 K": [7.5, 7.5, 7.5, 7.1], "900 K": [6.1, 6.1, 6.1, 5.9]}, "highest_power_factor_over_relaxation_time_1e10_W_per_m_K2_s": {"300 K": 20, "600 K": 19, "900 K": 18}, "doping_at_that_power_factor_per_cm3": {"300 K": 1e+21, "600 K": 1e+21, "900 K": 1e+21}, "seebeck_coefficient_at_that_power_factor_microvolt_per_K": {"300 K": 206, "600 K": 247, "900 K": 272}, "gap_of_these_bands_eV": 4.58}, "structure": {"cell": {"a": 5.039, "c": 17.624}, "sites": [["Ba", "3a", 0, 0, 0], ["Sn", "3b", 0, 0, 0.5], ["B", "6c", 0, 0, 0.2315], ["O", "18f", 0.0335, 0.4337, 0.9021]], "relaxed_in": "r²SCAN", "starting_structure": "a calculated one, made by putting other elements into a structure from the Materials Project or the Crystallography Open Database and relaxing it with the learned potential PET-OMat"}, "ground_state": {"method": "r²SCAN", "program": "dft", "energy_above_hull_meV_per_atom": 0, "magnetic_order": "none"}, "notes_on_the_results": {"notes": ["The holes are so heavy that they may hop rather than move in bands, which the calculation assumes.", "The bands have a gap of 4.58 eV, against a gap of 4.57 eV without spin–orbit coupling.", "Within 0.3 eV of their top, the valence bands have maxima at the zone-boundary point k = (0.5, 0, 0.5) (3 valleys) and at a point near k = (0.61, −0.37, 1.01) (2 valleys, 0.18 eV lower). Here k is in the reciprocal axes of the conventional cell. Valleys with a barrier of under 15 meV between them count as one.", "The highest power factor is sought among the dopings of 10¹⁷ to 10²¹ per cm³ that give the coefficient the carriers' own sign, and leave the Fermi level within 0.5 eV of the gap. At 300, 600 and 900 K it is still rising at one of those limits."]}, "run_times": {"this_property": ["r²SCAN+SOC single point with band energies, 3 runs (10 atoms, 81 k-points): from 5 s (bands at 8 k-points) to 13 s (bands at 124 k-points) on 16 vCPUs (AMD EPYC), summing to 27 s.", "BoltzTraP2, band interpolation and Boltzmann transport (10 atoms, 9 bands, 148 irreducible k-points): 8 s on 4 vCPUs (AMD EPYC).", "BoltzTraP2, band interpolation and search for valleys (10 atoms, 9 bands, 148 irreducible k-points): 3 s on 4 vCPUs (AMD EPYC).", "Together these used 7.9 vCPU-minutes."]}}